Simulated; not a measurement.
{"formula": "Sr2AuBi", "space_group": "Fm-3m", "property": "refractive index and optical absorption", "method": {"name": "r²SCAN+rVV10 by independent particles, moved to HSE06's gap, without excitons, local fields, phonons or spin–orbit coupling", "program": "dft", "known_error": "In our test on PbTe, whose gap spin–orbit coupling nearly closes, this method falsely made it a solar cell of 28% efficiency."}, "notes": ["If p, d or f levels of Au and Bi form a band edge, spin–orbit coupling mixes them, which can brighten a weak or forbidden transition, though not one that parity forbids.", "The onsets share the error of HSE06's gap. In our tests on 56 compounds of Tl, Pb or Bi, HSE06 without spin–orbit coupling missed the measured gap by 0.5 eV on average, and was usually too wide.", "The remaining notes are on the crystal's structure and ground state.", "Without spin–orbit coupling, the gap in r²SCAN+rVV10 of a compound of Pb, Bi or Po can be far wider than the real one, as it is in PbTe and Bi₂Te₃.", "With spin–orbit coupling a gap in r²SCAN+rVV10 is usually too narrow, so it needn't be nearer the real one than the gap without."], "caution": "Some of these results are doubtful; see the notes after them.", "structure": {"cell": {"a": 7.91}, "sites": [["Sr", "8c", 0.25, 0.25, 0.25], ["Au", "4a", 0, 0, 0], ["Bi", "4b", 0.5, 0.5, 0.5]], "relaxed_in": "r²SCAN+rVV10", "starting_structure": "a calculated one from the Materials Project"}, "values": {"refractive_index_at_long_wavelengths": 4.9, "electronic_permittivity": 24.0, "refractive_index_at_589_nm": 3.85, "abbe_number": null, "onset_of_direct_absorption_at_1_per_μm_eV": 0.85, "onset_above_band_gap_eV": 0.21, "onset_of_direct_absorption_at_10_per_μm_eV": 0.98, "direct_absorption_at_589_nm_per_μm": 65, "efficiency_of_an_ideal_solar_cell_0.5_μm_thick_by_direct_absorption_percent": 18.5}, "ground_state": {"method": "r²SCAN+rVV10", "program": "dft", "energy_above_hull_meV_per_atom": 39, "magnetic_order": "none"}, "notes_on_the_results": {"notes": ["Spin–orbit coupling takes much of HSE06's least direct gap, so this spectrum, which lacks it, may be far from the real one.", "Every transition is moved down by 0.09 eV, which makes the least direct gap 0.67 eV, as in HSE06. The band gap in HSE06 is 0.65 eV, and without phonons nothing is absorbed between the two.", "The transition across r²SCAN+rVV10's least direct gap, at L, is weak: its Kane energy 2|p|²/m is 0.07 eV, as a mean over polarisations. The first transition at that point whose mean Kane energy is 1 eV or more lies 0.23 eV higher.", "Up to 8 eV, the mean ε₂, smoothed by 0.1 eV, has peaks of 49 at 1.1 eV, 23 at 2.2 eV and 7.7 at 5.9 eV.", "Light of 589 nm lies above the direct gap, so the index there is the real part of a complex one, which we haven't tested and which can change fast with the wavelength. The index doesn't rise from 656 nm to 486, where it is 3.77 and 2.18, so it has no Abbe number.", "Sunlight (AM1.5G) offers 61.1 mA/cm² above the band gap of 0.65 eV, of which a film 500 nm thick on a mirror, with no reflection at its front, absorbs 54.2. With only the radiative loss of a perfect absorber with that gap, a film's efficiency would be 18.5%.", "Spin–orbit coupling, which is left out, narrows the least direct gap by 0.28 eV, and may move the onsets by as much. A solar cell's efficiency could be far from this one."]}, "run_times": {"this_property": ["HSE06 single point with band energies (4 atoms, 5×5×5 k-mesh, bands at 4 k-points): 9 s on 16 vCPUs (AMD EPYC).", "r²SCAN+rVV10 single point with independent-particle optics, 2 runs (4 atoms, 7×7×7 k-mesh): 11 s (1 k-point for the optics, 18 empty bands) and 2.9 min (33 empty bands, k·p interpolation between the k-points) on 4 vCPUs (AMD EPYC).", "Together these used 15 vCPU-minutes."]}}